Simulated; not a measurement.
{"material": "amorphous Hf₀.₈Ge₀.₂O₂ on Si", "family": "amorphous insulators on silicon, germanium and other cubic channels", "design": {"channel": "Si", "host": "Hf", "guest": "Ge", "share": 0.2, "nitrogen": 0}, "what": "one cell of amorphous Hf₀.₈Ge₀.₂O₂", "formula": "Hf28Ge7O70", "method": "Quenched from the melt with the learned potential PET-MAD, which also gave the vibrations, and relaxed with its cell in r²SCAN (our DFT code). The gap with vibrations is from one snapshot, so its difference from the gap at rest is noisy. A gap is at Γ. It passes over one filled level for every 20 anions, and up to as many empty ones that are spread over fewer than ten atoms. The optical permittivity is from r²SCAN in VASP.", "check_against_measurements": {"summary": "This method failed its check, against internal photoemission from one group on 12 channels and photoemission from seven groups on silicon. Between channels, a change in the insulator's conduction edge over the channel's valence edge was 0.68 eV off (root mean square), where 0.5 was allowed and predicting no change gives 0.70. A change of insulator was 0.69 eV off for electrons, against 0.64, and 0.87 for holes, against 0.92. Without silica, both were about twice as far off as predicting no change. Against internal photoemission, the conduction edges of insulators other than silica lay 0.5 eV too low on silicon, on average, and 0.5 eV too high on germanium. Barriers for holes were 0.7 eV too high on average, and Al₂O₃'s and HfO₂'s on silicon 0.9 to 2.3 eV too high. Nine of the alloy channels weren't compared, SiGe among them. The channel's gap, which the barrier for electrons subtracts, is unchecked, as are the density, the permittivity and the bonds.", "properties": {}}, "caveats": ["By our own rule, a cell is partly crystallised if its cations' strongest Bragg peak is over half a perfect crystal's. Glassy ones have 0.15 to 0.4 of it, and some lie between.", "The hybrid's gaps of these glasses can miss those of real films by about 2 eV either way. Silica's is 9.9 eV against a measured 8.9 (Afanas'ev and Stesmans, 2000)."], "quench_ps": 14.1, "partly_crystallised": false, "density_g_cm3": 8.029, "optical_permittivity_zz": 3.924, "gap_ev": {"r2scan": 4.379, "hse06": 5.479, "dielectric_dependent_pbe0": 6.28, "dielectric_dependent_pbe0_with_vibrations": 6.277}, "cations": {"Ge": {"anions_around": 4.571, "median_bond_angstrom": 1.79}, "Hf": {"anions_around": 6.5, "median_bond_angstrom": 2.119}}, "largest_force_left_ev_angstrom": 0.015, "structure_from_learned_potential": {"lattice_angstrom": [[11.254, 0.0, 0.0], [0.0, 11.254, 0.0], [0.0, 0.0, 11.254]], "sites_fractional": [["O", 0.1105, 0.5117, 0.2017], ["Ge", 0.865, 0.777, 0.2864], ["Hf", 0.3413, 0.7833, 0.2792], ["O", 0.49, 0.6904, 0.951], ["Hf", 0.3163, 0.7223, 0.979], ["Hf", 0.1386, 0.1913, 0.8333], ["O", 0.8959, 0.442, 0.7427], ["O", 0.6012, 0.9063, 0.8159], ["O", 0.2783, 0.6499, 0.1527], ["O", 0.2678, 0.6734, 0.3989], ["O", 0.703, 0.7948, 0.2304], ["O", 0.9644, 0.2263, 0.8928], ["O", 0.5136, 0.1159, 0.8335], ["Hf", 0.9377, 0.1264, 0.0478], ["O", 0.1538, 0.8592, 0.7447], ["Hf", 0.4987, 0.9875, 0.9476], ["Ge", 0.3395, 0.0537, 0.4268], ["Hf", 0.856, 0.1114, 0.6513], ["Ge", 0.2891, 0.9354, 0.7542], ["Hf", 0.5326, 0.5447, 0.5992], ["O", 0.3362, 0.4509, 0.317], ["O", 0.042, 0.1089, 0.6883], ["O", 0.7488, 0.8078, 0.6837], ["O", 0.6707, 0.0625, 0.6077], ["O", 0.4389, 0.3649, 0.8452], ["Hf", 0.8276, 0.6728, 0.5913], ["Hf", 0.5244, 0.5106, 0.9343], ["O", 0.4108, 0.9093, 0.6597], ["O", 0.0096, 0.7347, 0.3212], ["Hf", 0.6233, 0.1004, 0.4325], ["O", 0.7788, 0.7187, 0.4169], ["O", 0.9042, 0.7029, 0.1342], ["O", 0.1149, 0.0856, 0.9883], ["O", 0.1583, 0.2962, 0.6405], ["O", 0.8923, 0.7369, 0.8864], ["Hf", 0.0966, 0.3561, 0.3005], ["O", 0.5787, 0.0314, 0.2711], ["Hf", 0.7737, 0.8776, 0.8639], ["Hf", 0.7742, 0.3884, 0.6152], ["O", 0.8129, 0.1211, 0.1983], ["O", 0.8868, 0.5031, 0.5211], ["O", 0.9332, 0.3118, 0.2837], ["O", 0.1247, 0.5301, 0.726], ["Hf", 0.5868, 0.8938, 0.6388], ["Hf", 0.2034, 0.0406, 0.1396], ["O", 0.5543, 0.5003, 0.4305], ["O", 0.6445, 0.8729, 0.0227], ["O", 0.5888, 0.2623, 0.2872], ["O", 0.1195, 0.7143, 0.9883], ["Hf", 0.2929, 0.4809, 0.7873], ["O", 0.7588, 0.2526, 0.7487], ["O", 0.3716, 0.9078, 0.3951], ["O", 0.2028, 0.3469, 0.8684], ["O", 0.2257, 0.0533, 0.531], ["O", 0.1946, 0.8676, 0.1891], ["Hf", 0.8433, 0.3608, 0.8966], ["O", 0.9165, 0.0298, 0.5057], ["Hf", 0.0313, 0.4327, 0.6126], ["Hf", 0.5339, 0.4388, 0.271], ["O", 0.4754, 0.5612, 0.7674], ["O", 0.8608, 0.9338, 0.2837], ["O", 0.9187, 0.2799, 0.583], ["Hf", 0.573, 0.7191, 0.1118], ["O", 0.3452, 0.8891, 0.8991], ["O", 0.5898, 0.3599, 0.6271], ["O", 0.041, 0.0931, 0.2013], ["O", 0.9819, 0.696, 0.6546], ["O", 0.8258, 0.2795, 0.0591], ["O", 0.0825, 0.2006, 0.4152], ["O", 0.1348, 0.4576, 0.4533], ["Ge", 0.8495, 0.6361, 0.0004], ["Hf", 0.5728, 0.2698, 0.7858], ["Hf", 0.0947, 0.6877, 0.169], ["O", 0.7075, 0.5564, 0.6549], ["O", 0.5665, 0.7219, 0.5432], ["O", 0.3639, 0.0736, 0.058], ["O", 0.7716, 0.1993, 0.4066], ["O", 0.3313, 0.5206, 0.9692], ["O", 0.6316, 0.9137, 0.4528], ["O", 0.5133, 0.7109, 0.3003], ["O", 0.1911, 0.3028, 0.1648], ["O", 0.2663, 0.6649, 0.8153], ["O", 0.4578, 0.1393, 0.4762], ["Hf", 0.7672, 0.3009, 0.2295], ["Ge", 0.6228, 0.7676, 0.3973], ["Ge", 0.2777, 0.5279, 0.4443], ["Hf", 0.9263, 0.1055, 0.351], ["O", 0.5968, 0.097, 0.0623], ["O", 0.2675, 0.0862, 0.7773], ["O", 0.3454, 0.5069, 0.5837], ["O", 0.8499, 0.0079, 0.7895], ["O", 0.7029, 0.4608, 0.2257], ["O", 0.4267, 0.8276, 0.1183], ["Hf", 0.7145, 0.9752, 0.1582], ["Ge", 0.1205, 0.1636, 0.564], ["O", 0.8448, 0.9798, 0.0187], ["O", 0.5006, 0.5465, 0.1262], ["Hf", 0.4712, 0.1593, 0.1766], ["O", 0.3129, 0.1096, 0.2791], ["Hf", 0.2892, 0.4506, 0.1327], ["Hf", 0.0884, 0.7061, 0.7975], ["O", 0.6598, 0.3897, 0.9019], ["O", 0.43, 0.3311, 0.1377], ["O", 0.9162, 0.5012, 0.9797], ["O", 0.6951, 0.6243, 0.003]]}, "structure_after_r2scan": {"lattice_angstrom": [[11.575, 0.079, 0.156], [0.079, 10.672, -0.285], [0.156, -0.285, 11.105]], "sites_fractional": [["O", 0.1033, 0.5017, 0.1852], ["Ge", 0.8686, 0.7798, 0.2929], ["Hf", 0.3455, 0.7825, 0.2846], ["O", 0.4935, 0.6984, 0.9453], ["Hf", 0.3219, 0.7138, 0.9804], ["Hf", 0.1422, 0.1897, 0.8477], ["O", 0.8608, 0.4613, 0.7273], ["O", 0.5925, 0.9136, 0.8201], ["O", 0.2866, 0.6288, 0.1472], ["O", 0.2734, 0.6661, 0.3965], ["O", 0.7023, 0.7955, 0.2352], ["O", 0.9525, 0.2135, 0.8712], ["O", 0.5037, 0.142, 0.8687], ["Hf", 0.9305, 0.1267, 0.0513], ["O", 0.1536, 0.8631, 0.7503], ["Hf", 0.4908, 0.9967, 0.966], ["Ge", 0.3419, 0.0689, 0.431], ["Hf", 0.9, 0.1019, 0.6841], ["Ge", 0.2887, 0.9292, 0.7668], ["Hf", 0.5226, 0.5013, 0.5918], ["O", 0.2765, 0.4154, 0.3087], ["O", 0.0734, 0.0967, 0.69], ["O", 0.7334, 0.7691, 0.696], ["O", 0.5869, 0.072, 0.6341], ["O", 0.4541, 0.3829, 0.7576], ["Hf", 0.8264, 0.6493, 0.5853], ["Hf", 0.5297, 0.5148, 0.8928], ["O", 0.3995, 0.8842, 0.6654], ["O", 0.0105, 0.7432, 0.3295], ["Hf", 0.6165, 0.1218, 0.4634], ["O", 0.7848, 0.7197, 0.42], ["O", 0.9163, 0.7075, 0.1392], ["O", 0.1043, 0.0844, 0.9888], ["O", 0.1693, 0.3161, 0.6782], ["O", 0.9196, 0.7496, 0.8851], ["Hf", 0.1029, 0.3631, 0.3112], ["O", 0.5898, 0.0453, 0.2952], ["Hf", 0.7522, 0.8557, 0.8698], ["Hf", 0.7879, 0.3583, 0.5722], ["O", 0.8105, 0.1387, 0.2071], ["O", 0.9016, 0.4854, 0.4999], ["O", 0.9359, 0.3144, 0.2913], ["O", 0.1042, 0.5187, 0.7822], ["Hf", 0.5682, 0.8669, 0.6451], ["Hf", 0.1977, 0.0602, 0.1464], ["O", 0.459, 0.489, 0.4168], ["O", 0.6354, 0.8867, 0.0297], ["O", 0.6028, 0.293, 0.2647], ["O", 0.1275, 0.7154, 0.9963], ["Hf", 0.2757, 0.4644, 0.7821], ["O", 0.7655, 0.232, 0.7185], ["O", 0.3853, 0.9145, 0.4053], ["O", 0.2129, 0.3443, 0.9243], ["O", 0.2521, 0.0958, 0.5533], ["O", 0.2044, 0.8663, 0.2031], ["Hf", 0.8314, 0.36, 0.8776], ["O", 0.902, 0.0392, 0.516], ["Hf", 0.029, 0.4617, 0.6266], ["Hf", 0.5372, 0.4683, 0.2506], ["O", 0.5401, 0.6029, 0.7415], ["O", 0.8514, 0.9432, 0.2925], ["O", 0.9634, 0.2792, 0.5999], ["Hf", 0.5799, 0.7225, 0.1025], ["O", 0.3388, 0.8903, 0.9127], ["O", 0.6027, 0.314, 0.5754], ["O", 0.026, 0.0763, 0.2017], ["O", 0.9885, 0.6605, 0.6507], ["O", 0.8218, 0.2922, 0.053], ["O", 0.0889, 0.1947, 0.4168], ["O", 0.1376, 0.4616, 0.476], ["Ge", 0.8706, 0.6492, 0.9963], ["Hf", 0.5787, 0.2371, 0.7505], ["Hf", 0.1048, 0.6912, 0.1775], ["O", 0.6985, 0.5212, 0.57], ["O", 0.5604, 0.7033, 0.5245], ["O", 0.3621, 0.0876, 0.0761], ["O", 0.7698, 0.2226, 0.4279], ["O", 0.3575, 0.5075, 0.9508], ["O", 0.6324, 0.9152, 0.471], ["O", 0.52, 0.6905, 0.2872], ["O", 0.1758, 0.2653, 0.1611], ["O", 0.269, 0.6566, 0.8121], ["O", 0.4546, 0.1786, 0.4308], ["Hf", 0.7764, 0.3318, 0.2284], ["Ge", 0.6279, 0.7632, 0.3923], ["Ge", 0.2935, 0.5133, 0.4434], ["Hf", 0.9233, 0.1157, 0.3571], ["O", 0.5858, 0.1055, 0.0861], ["O", 0.2777, 0.0907, 0.7985], ["O", 0.3312, 0.5039, 0.6009], ["O", 0.8417, 0.9749, 0.7812], ["O", 0.7069, 0.5008, 0.2632], ["O", 0.4296, 0.8278, 0.1256], ["Hf", 0.7099, 0.9882, 0.1696], ["Ge", 0.1249, 0.1913, 0.5724], ["O", 0.8346, 0.9821, 0.019], ["O", 0.5592, 0.5339, 0.083], ["Hf", 0.4678, 0.1724, 0.2097], ["O", 0.2995, 0.1121, 0.2891], ["Hf", 0.2669, 0.419, 0.1016], ["Hf", 0.0856, 0.7098, 0.8083], ["O", 0.6558, 0.3757, 0.8728], ["O", 0.4226, 0.3458, 0.1466], ["O", 0.9113, 0.4966, 0.9714], ["O", 0.7239, 0.6765, 0.9729]]}, "run_times": ["r²SCAN and HSE06 on the channel's crystal in our DFT code (8 atoms): 26 s on 16 vCPUs (Intel Xeon).", "melt, quench and vibrations of the glass with PET-MAD, 6 runs (105 atoms): 1,122 to 1,193 s each on 4 vCPUs (Intel Xeon).", "r²SCAN relaxation of the glass in our DFT code, 6 runs (105 atoms): 299 to 1,637 s each on 16 vCPUs (Intel Xeon).", "levels of the glass in our DFT code, once with HSE06 and twice with dielectric-dependent PBE0, 6 runs (105 atoms): 559 to 3,301 s each on 16 vCPUs (Intel Xeon).", "melt and quench of the insulator on the channel with PET-MAD, 10 runs (224 atoms): 444 to 1,572 s each on 16 vCPUs (AMD EPYC, Intel Xeon).", "r²SCAN relaxation of the stack in our DFT code, 10 runs (224 atoms): 157 to 998 s each on 16 vCPUs (AMD EPYC, Intel Xeon)."]}